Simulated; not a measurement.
{"formula": "CaMgSi2O6", "space_group": "C2/c", "property": "point defect", "of": {"defect": "Si on Mg's site"}, "method": {"name": "r²SCAN supercell at one k-point, searched from several starting structures in PBEsol, relaxed in VASP, given its energies by single points in our DFT code, corrected for its size, and set against HSE06's band edges", "program": "VASP 6.6.1 for the supercells' structures, with our DFT code for their energies, our DFT code for the band edges and the permittivity, and pydefect 0.10.1 for the correction", "known_error": "This sort of defect wasn't checked systematically, but donors' levels deeper than 0.1 eV were 0.4 eV from measured ones on average, and anion vacancies' 0.6 eV; formation energies were 0.5 eV off for Schottky and Frenkel pairs, nearly all in halides, and a like calculation of neutral oxygen vacancies was 0.8 eV off. All those tests but the oxygen vacancies' had VASP's energies for the supercells, and not our DFT code's. The cells weren't relaxed again in our DFT code, which would usually change the energies only slightly. A capture's relaxation and emission peak are more sensitive to that."}, "notes": ["Charges from +2 to 0 were calculated, in a supercell of 80 atoms whose images lie 9.8 Å apart. There, at one mean-value k-point, away from Γ, VASP relaxed eleven defect structures with PBEsol, and then, with r²SCAN, the best at each charge that the defect held. A relaxation stops, often at its first step in the second functional, once it is predicted to gain under 4 meV more in the first or 8 meV in the second, and that gain is counted. One that runs out of steps may have up to 50 meV left. The size correction (after Kumagai and Oba) uses a static permittivity of 7.3 to 9.5 by axis.", "The remaining notes are on the crystal's structure and ground state.", "The gap in r²SCAN is typically 20 to 30% too narrow, by our tests."], "caution": "Some of these results are doubtful; see the notes after them.", "structure": {"cell": {"a": 9.759, "b": 8.907, "c": 5.26, "beta": 105.98}, "sites": [["Ca", "4e", 0, 0.1993, 0.25], ["Mg", "4e", 0, 0.5913, 0.25], ["Si", "8f", 0.2136, 0.0935, 0.7691], ["O", "8f", 0.1157, 0.4123, 0.1425], ["O", "8f", 0.1382, 0.2505, 0.6798], ["O", "8f", 0.1494, 0.0174, 0.0028]], "relaxed_in": "r²SCAN", "starting_structure": "a measured one from the Crystallography Open Database"}, "values": {"host_band_gap_eV": 7.01, "stable_charges": [2, 0], "further_charges_may_be_stable": true, "transition_levels": [{"charges": "+2/0", "above_valence_band_eV": 5.26, "below_conduction_band_eV": 1.75}], "formation_energy_with_fermi_level_at_valence_band_top_eV": {"+2": -6.13, "+1": -0.67, "0": 4.38}, "formation_energy_with_fermi_level_in_mid_gap_eV": 0.88, "growth_for_these_energies": {"favours_the_defect": "most", "chemical_potentials_from_elements_at_0_K_eV": {"Si": 0.0, "Mg": -1.96}, "in_equilibrium_with": ["elemental Si", "solid CaSiO₃ from the Materials Project", "solid SiO₂ from the Materials Project"]}, "opposite_growth": {"chemical_potentials_from_elements_at_0_K_eV": {"Si": -7.22, "Mg": -4.97}, "in_equilibrium_with": ["O₂ gas at 1000 K and 1 bar", "solid Mg₂SiO₄ from the Materials Project", "solid CaMgSiO₄ from the Materials Project"], "adds_to_formation_energy_eV": 4.21}, "capture_of_a_carrier": {"charge_before": 0, "captures": "hole", "zero_phonon_line_eV": 5.05, "relaxation_energy_eV": 1.74, "mean_phonon_energy_meV": 72, "huang_rhys_factor": 24.0, "classical_barrier_to_nonradiative_capture_eV": 1.58, "emission_peak_if_radiative_eV": 3.31, "emission_width_at_300_K_eV": 0.89}}, "ground_state": {"method": "r²SCAN", "program": "our DFT code", "energy_above_hull_meV_per_atom": 0, "magnetic_order": "none"}, "notes_on_the_results": {"notes": ["Aligned by the mean electrostatic potential, HSE06's valence-band top lies 0.84 eV below r²SCAN's, and its conduction-band bottom 0.22 eV above r²SCAN's, whose gap is 5.95 eV with the supercell's settings. Unless it is said below, a deep level stays put while those edges move, so its depth changes by that edge's shift.", "The formation energies and levels are from single points in our DFT code with r²SCAN, at the same k-point, on the structures that VASP relaxed: the perfect cell's and the defect's at charges of +2, +1 and 0. The elements' energies are our DFT code's too, as the chemical potentials are. The structures, the spins, the orbitals that decide which states count and the relaxation that follows a capture are VASP's. So are r²SCAN's own gap and band edges above, and the energy by which the perfect crystal traps a carrier, which therefore compares only roughly with the energies here.", "The level (+2/0) takes more than one electron at once (negative U), and there the charge +1 lies 0.21 eV higher.", "At a charge of +2, it has 6 O at 1.81 to 1.88 Å, where Mg had 6 O at 2.05 to 2.12 Å. At a charge of 0, it has 3 O at 1.83 to 1.96 Å, where Mg had 6 O at 2.05 to 2.12 Å (of which 3 O are now 2.48 to 2.68 Å away), and lies 0.3 Å off the site.", "At a charge of 0 the defect can capture a hole from the valence-band top, which frees 5.05 eV. The atoms then move, by 3.0 amu^½ Å in mass-weighted distance, and give 1.74 eV to phonons, so the emission peaks at 3.31 eV. Of that relaxation, 0.45 eV is the correction for the cell's size, mostly for the ions' polarisation beyond it. The motion and its forces are only those within the cell. By the forces that set off that motion, the phonons' mean energy is 72 meV, and so the Huang–Rhys factor is 24. That makes the band 0.83 eV wide at half its height in the cold, and 0.89 eV at 300 K. The two states' parabolas cross 1.6 eV up, which is the classical barrier to capture without light. Any error in HSE06's gap passes into these energies. This capture is at the level (+1/0), 5.05 eV above the valence-band top and 1.96 eV below the conduction-band bottom. That isn't among the levels above, since the state at a charge of +1 misses being stable by 0.21 eV where it comes nearest. In that state, with one unpaired electron and 53% of the atoms' spin on one Si, it has 4 O at 1.73 to 1.97 Å, where Mg had 6 O at 2.05 to 2.12 Å (of which 2 O are now 2.50 Å away), and lies 0.3 Å off the site. Stiff modes rule the phonons' mean energy, so the Huang–Rhys factor is a lower bound. The hole is taken from its band's edge, though by this method it first traps itself in this crystal, by 0.91 eV, which would lower the zero-phonon line by as much. In our tests in GaN, this method's emission peaks were 0.15 to 0.9 eV too low.", "No run was made at a negative charge, since the search stops where PBEsol shows no level of the defect's own for more electrons, so such a state isn't ruled out.", "O₂ is taken as no richer than at 1000 K and 1 bar, and all else is at 0 K. With the Fermi level less than 3.07 eV above the valence-band top its energy is below zero, so it would form until it had pushed the Fermi level back.", "Only the nearest neighbours are listed, so longer bonds may be left out. HSE06 often makes so wide a gap too narrow, by a few tenths of an eV or, in the widest, by over 2 eV, so levels may lie further from one edge or both than is given, and one just inside the true gap may be missed. The edges' error also passes into the formation energies of charged states, and of those with a shallow or localised carrier.", "The remaining notes are on the crystal's structure and ground state.", "Learned potentials relaxed some other structures of this formula and put them higher, and DFT didn't calculate them, so one may still be lower."]}, "run_times": {"this_property": ["Our DFT code, r²SCAN single point, 5 runs: from 6 s (20 atoms, 45 k-points) to 29 s (80 atoms, 1 k-point, spin-polarised, charged cell) on 4 vCPUs, summing to 97 s.", "Our DFT code, HSE06 single point (20 atoms, 30 k-points): 35 s on 16 vCPUs (AMD EPYC).", "Our DFT code, r²SCAN single point with band energies (20 atoms, 90 k-points, bands at 4 k-points): 21 s on 4 vCPUs (AMD EPYC).", "Our DFT code, r²SCAN DFPT Γ-point phonons, permittivity and Born charges with their ground state (20 atoms, 45 k-points, further k-points of its own for the field's response): 82 s on 16 vCPUs (Intel Xeon).", "pydefect, finite-size charge corrections, 10 runs: 2 to 4 s each on 4 vCPUs (AMD EPYC), summing to 27 s.", "Its runs, timed or not, include those on the perfect crystal, and any on an element, but not those behind its hull of competing phases."]}}